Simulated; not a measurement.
{"formula": "CaLa2Ga", "space_group": "Cmcm", "property": "magnetic ground state among collinear orders", "method": {"name": "r²SCAN", "program": "dft", "known_error": "On metals with no moment on V to Ni or in an f shell in our tests, it told rightly whether a magnet has a net moment or is an antiferromagnet in 4 of 7, gave moments to 7 of 18 that have no magnetic order, and made weak magnets' moments several times too large. Its competing phases and elements may have used any of our builds. Put on one zero, their energies agreed within 0.13 meV per atom in nine of ten, but about one magnetic run in fifty ended in another state."}, "notes": ["The moments are spins alone, and a site's is that within a sphere whose radius is about 0.4 of its atom's shortest bond.", "r²SCAN can give a metal moments that are too large, or that the real one lacks, and can choose the wrong order."], "caution": "Some of these results are doubtful; see the notes after them.", "values": {"magnetic_order": "antiferromagnetic", "kind_of_order_is_decided_in_this_method": true, "net_moment_μB_per_formula_unit": 0.0, "site_moments_μB": {"Ca": [0.03, -0.03], "La": [0.22, -0.22], "Ga": [0.06, -0.06]}, "list_of_orders": [{"order": "the ground state's order (spins opposed in none of the La–La pairs at 3.74 Å and all at 4.14 Å)", "energy_meV_per_magnetic_atom": -7.1}, {"order": "parallel spins", "energy_meV_per_magnetic_atom": 0}, {"order": "spins opposed in all of the La–La pairs at 3.74 Å and all at 4.14 Å", "energy_meV_per_magnetic_atom": 8.5}, {"order": "spins opposed in all of the La–La pairs at 3.74 Å and none at 4.14 Å", "energy_meV_per_magnetic_atom": 12.8}]}, "structure": {"cell": {"a": 4.025, "b": 13.635, "c": 9.917}, "sites": [["Ca", "4c", 0, 0.067, 0.25], ["La", "8f", 0, 0.3547, 0.0614], ["Ga", "4c", 0, 0.7377, 0.25]], "relaxed_in": "r²SCAN", "starting_structure": "a calculated one from the Alexandria database"}, "ground_state": {"method": "r²SCAN", "program": "dft", "energy_above_hull_meV_per_atom": 100}, "notes_on_the_results": {"notes": ["By their coarse meshes of k-points, the list's energies can be several meV off.", "Started from a learned potential's guess instead, DFT relaxes the crystal into another form, with space group Cmcm and 34.10 Å³ per atom, which is 3 meV per atom lower. That form is antiferromagnetic, with moments of up to 0.18 μB within atomic spheres.", "Spins are parallel out to 4.02 Å, and opposed in all of the La–La pairs at 4.14 Å and in none at 5.50 Å. The spins form (010) layers 2.9 to 4.0 Å apart, two up and two down.", "This is the lowest state found from 14 collinear starts. The list's distances and energies, per La, are from rougher runs with fewer k-points, on the structure relaxed from parallel spins. With the full k-points, and relaxed only where that promised a gain, this state lies 5.9 meV per La below parallel spins. Relaxing this order promised next to no gain, so its structure is the one to which the parallel start relaxed. The list leaves out the state without moments, which lies at +28."]}}